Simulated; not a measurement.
{"formula": "Ba2Pd5Ga4", "space_group": "Fmmm", "property": "plasma frequency and Fermi velocity", "method": {"name": "r²SCAN", "program": "The DFT code and BoltzTraP2 26.3.1", "known_error": "In our tests on 28 metals, its plasma frequencies missed the measured ones by 13% in the median and were mostly too high, most of all in the magnets Fe and FeSn, at 1.7 and 2.6 times the measured."}, "notes": ["BoltzTraP2 interpolated the bands from 3340 irreducible k-points. The sums over the Fermi surface are at 300 K, without spin–orbit coupling. The plasma frequency is Drude's, unscreened. All electrons are taken to have one mean free path λ, which isn't calculated. Correlations that make electrons heavier are left out."], "structure": {"cell": {"a": 5.855, "b": 10.338, "c": 15.125}, "sites": [["Ba", "8i", 0, 0, 0.3653], ["Pd", "4a", 0, 0, 0], ["Pd", "8e", 0.25, 0.25, 0], ["Pd", "8f", 0.25, 0.25, 0.25], ["Ga", "16m", 0, 0.1632, 0.1271]], "relaxed_in": "r²SCAN", "starting_structure": "a calculated one from the Alexandria database"}, "values": {"plasma_frequency_eV": 2.51, "rms_fermi_velocity_1e5_m_per_s": 3.14, "resistivity_times_mean_free_path_1e-16_ohm_m2": 27.2, "lowest_plasma_frequency_eV": 2.21, "highest_plasma_frequency_eV": 2.93, "resistivity_times_mean_free_path_along_best_axis_1e-16_ohm_m2": 20.9, "resistivity_times_mean_free_path_along_worst_axis_1e-16_ohm_m2": 33.0}, "ground_state": {"method": "r²SCAN", "program": "dft", "energy_above_hull_meV_per_atom": 26, "magnetic_order": "none"}, "notes_on_the_results": {"notes": ["The plasma frequency is 2.93 eV along c, 2.33 along a and 2.21 along b, with a root mean square of 2.51. On their own k-mesh, these sums have 0.51 states per eV and atom at the Fermi level.", "The resistivity times λ is 20.9 × 10⁻¹⁶ Ω m² along c, 31.2 along a and 33.0 along b, with a harmonic mean of 27.2."]}, "run_times": {"this_property": ["r²SCAN single point with band energies, 11 runs (11 atoms, 240 k-points): from 13 s (bands at 70 k-points) to 47 s (bands at 1,114 k-points) on 16 vCPUs (AMD EPYC), summing to 5.8 min.", "BoltzTraP2, band interpolation and Boltzmann transport, 4 runs (11 atoms): from 4 s (5 bands, 70 irreducible k-points) to 10 s (6 bands, 1,144 irreducible k-points) on 4 vCPUs (AMD EPYC), summing to 25 s.", "BoltzTraP2, band interpolation and Boltzmann transport (11 atoms, 6 bands, 3,340 irreducible k-points): 30 s on 32 vCPUs (AMD EPYC).", "Together these used 1.8 vCPU-hours."]}}